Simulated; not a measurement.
{"formula": "Rb4Na2BiP", "space_group": "P-6m2", "property": "relaxed structure and formation energy", "method": {"name": "r²SCAN+rVV10", "program": "dft"}, "notes": ["A learned potential took the relaxation's first steps, and DFT finished it. No distortion of lower symmetry was looked for, except any that an order of spins or orbitals brings, so the crystal may be unstable against one.", "The hull is built from a list of measured and predicted phases of these elements, in the same method. Most of those were relaxed by a learned potential and then loosely by DFT, which in a few left the potential's cell as it was.", "Without spin–orbit coupling, which lowers free atoms of Tl, Pb, Bi and Po, the cohesive energy is too high.", "A label such as Rb1 counts that element's sites, in the structure's order.", "Our list of phases has no other structure of this formula, so none was compared.", "Without spin–orbit coupling, the gap in r²SCAN+rVV10 of a compound of Pb, Bi or Po can be far wider than the real one, as it is in PbTe and Bi₂Te₃.", "With spin–orbit coupling a gap in r²SCAN+rVV10 is usually too narrow, so it needn't be nearer the real one than the gap without."], "caution": "Some of these results are doubtful; see the notes after them.", "values": {"formation_energy_eV_per_atom": -0.419, "energy_above_hull_meV_per_atom": 30, "cohesive_energy_eV_per_atom": 1.88, "band_gap_eV": 0.32, "gap_is_direct": true, "least_direct_gap_eV": 0.32, "density_g_per_cm3": 3.46, "volume_Å3_per_atom": 37.69, "magnetic_order": "none", "formation_energy_with_spin_orbit_eV_per_atom": -0.416, "band_gap_with_spin_orbit_eV": 0.0, "states_at_fermi_level_with_spin_orbit_per_eV_per_atom": null, "dimensions_of_bonding": 3, "is_polar": false, "nearest_neighbours_Å": {"Na–Bi": 3.2, "Na–P": 3.2, "Rb–Rb": 3.5, "Rb–P": 3.65}, "neighbours": {"Rb1": "4 Rb (1 at 3.50 and 3 at 3.73 Å), 3 Na at 3.65 Å, 3 P at 3.65 Å and 1 Bi at 3.91 Å", "Rb2": "1 P at 3.66 Å, 3 Rb at 3.73 Å, 3 Na at 3.77 Å and 3 Bi at 3.77 Å", "Na1": "3 Bi at 3.20 Å and 6 Rb at 3.77 Å", "Na2": "3 P at 3.20 Å and 6 Rb at 3.65 Å", "Bi": "3 Na at 3.20 Å and 8 Rb (6 at 3.77 and 2 at 3.91 Å)", "P": "3 Na at 3.20 Å and 8 Rb (6 at 3.65 and 2 at 3.66 Å)"}, "lowest_mixture_of_other_formulas": [{"formula": "Rb3Bi", "space_group": "Fm-3m", "share_of_atoms": 0.5, "formation_energy_eV_per_atom": -0.48, "structure_is_from": "the Materials Project"}, {"formula": "Na3P", "space_group": "P6_3/mmc", "share_of_atoms": 0.25, "formation_energy_eV_per_atom": -0.464, "structure_is_from": "the Materials Project"}, {"formula": "Rb2NaP", "space_group": "P6_3/mmc", "share_of_atoms": 0.25, "formation_energy_eV_per_atom": -0.372, "structure_is_from": "Alexandria"}], "energy_above_that_mixture_meV_per_atom": 30}, "structure": {"cell": {"a": 5.545, "c": 11.322}, "sites": [["Rb", "2g", 0, 0, 0.3456], ["Rb", "2h", "1/3", "2/3", 0.1764], ["Na", "1e", "2/3", "1/3", 0], ["Na", "1f", "2/3", "1/3", 0.5], ["Bi", "1a", 0, 0, 0], ["P", "1d", "1/3", "2/3", 0.5]], "relaxed_in": "r²SCAN+rVV10", "before_relaxation": {"source": "a calculated one from the Open Quantum Materials Database", "space_group": "P-6m2", "cell": {"a": 5.586, "c": 11.596}, "sites": [["Rb", "2g", 0, 0, 0.3484], ["Rb", "2h", "1/3", "2/3", 0.1763], ["Na", "1e", "2/3", "1/3", 0], ["Na", "1f", "2/3", "1/3", 0.5], ["Bi", "1a", 0, 0, 0], ["P", "1d", "1/3", "2/3", 0.5]]}}, "notes_on_the_results": {"notes": ["The values with spin–orbit coupling rest on a further run, with no atom moved. All the others leave it out. Its states at the Fermi level have no value with spin–orbit coupling, since the mesh of k-points doesn't resolve so few.", "With a gap as narrow as this crystal's, r²SCAN+rVV10 can put the wrong valley lowest, as it does in Ge.", "Through its 3 P, Na2 shares corners with 6 Na (Na–P–Na 120°). That count leaves out Rb and Bi.", "The formation energy is relative to bcc Rb, bcc Na, rhombohedral Bi and black P (measured enthalpies usually start from red P or else from white P, which lies higher).", "No moments survive from a start with parallel spins.", "The band gap is direct, at Γ.", "With spin–orbit coupling any gap is at most 0.03 eV."], "on_the_method": {"known_error": "On compounds with a large volume per atom in our tests, it missed measured formation enthalpies by 0.06 eV per atom and volumes by 1.7% on average. Its competing phases and elements may have used any of our builds. Put on one zero, their energies agreed within 0.13 meV per atom in nine of ten, but about one magnetic run in fifty ended in another state."}}, "run_times": {"relaxation_and_ground_state": ["The learned potential PET-MAD, first guess at the structure, which DFT may not use (8 atoms): 11 s on 4 vCPUs (Intel Xeon).", "r²SCAN+rVV10 single point, 4 runs (8 atoms): from 9 s (75 k-points, light settings) to 22 s (75 k-points, spin-polarised, light settings) on 4 vCPUs (Intel Xeon), summing to 58 s.", "r²SCAN+rVV10 relaxation (8 atoms, 81 k-points, 6 steps): 26 s on 4 vCPUs (Intel Xeon).", "r²SCAN+rVV10 relaxation (8 atoms, 196 k-points, 3 steps): 15 s on 16 vCPUs (Intel Xeon).", "r²SCAN+rVV10 single point with band energies (8 atoms, 108 k-points, bands at 60 k-points): 16 s on 16 vCPUs (Intel Xeon).", "r²SCAN+rVV10 single point with band energies (8 atoms, 108 k-points, bands at 3 k-points): 13 s on 4 vCPUs (Intel Xeon).", "r²SCAN+rVV10+SOC single point with band energies (8 atoms, 75 k-points, bands at 8 k-points): 9 s on 16 vCPUs (Intel Xeon).", "r²SCAN+rVV10+SOC single point with density of states (8 atoms, 81 k-points, 648-point k-mesh for the density of states): 41 s on 16 vCPUs (Intel Xeon).", "Together these used 29 vCPU-minutes."]}}